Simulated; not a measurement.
{"formula": "PtZnSi", "space_group": "Pnma", "property": "electric field gradients and quadrupole couplings", "method": {"name": "r²SCAN", "program": "dft", "known_error": "These runs use's own PAW data, which differ from the ground state's."}, "notes": ["The gradients are for atoms at rest. Vzz is the tensor's principal value of largest size. A coupling is the size of eQVzz/h, for the isotope's tabulated quadrupole moment Q (Stone, IAEA, INDC(NDS)-0833, 2021).", "Spin–orbit coupling is left out, which can move the gradients at and beside Pt. In our tests it moved some heavy elements' by next to nothing, and Bi's in Bi₂Se₃ by over half.", "We haven't compared a gradient at Pt with measurement, so the known error doesn't cover it."], "caution": "Some of these results are doubtful; see the notes after them.", "values": {"sites": {"Pt": {"Vzz_1e21_V_per_m2": -19.5, "asymmetry": 0.16, "Vzz_axis": "at 81° to its shortest bond (to Si)"}, "Zn": {"Vzz_1e21_V_per_m2": 2.1, "asymmetry": 0.42, "isotope": "67Zn", "quadrupole_coupling_size_MHz": 6.19, "highest_NQR_line_MHz": 1.8}, "Si": {"Vzz_1e21_V_per_m2": -2.59, "asymmetry": 0.77}}}, "structure": {"cell": {"a": 8.504, "b": 3.802, "c": 5.863}, "sites": [["Pt", "4c", 0.1088, 0.25, 0.1703], ["Zn", "4c", 0.3958, 0.25, 0.9908], ["Si", "4c", 0.3272, 0.25, 0.4274]], "relaxed_in": "r²SCAN", "starting_structure": "a guess, made by putting other elements into another crystal's structure, and relaxing or resizing it with learned potentials"}, "ground_state": {"method": "r²SCAN", "program": "dft", "energy_above_hull_meV_per_atom": 0, "magnetic_order": "none"}, "notes_on_the_results": {"notes": ["By Löwdin's projections in the DFT code, Pt's d orbitals hold 9.04 electrons, and dxy + dx²−y² − (dxz + dyz)/2 − dz² is 0.00, with z along the axis of Vzz. These counts move charge from anions to cations, so they compare only between sites with like neighbours, and to about 0.03 electron. A positive imbalance makes Vzz more positive, but uneven p orbitals, which aren't counted, often outweigh it.", "The gradient at Pt is what is left of large parts that cancel.", "At Zn and Si, a coarser mesh of k-points may change the gradient by up to a quarter, or by 0.04 × 10²¹ V/m² where it is small.", "The remaining notes are on the crystal's structure and ground state.", "Learned potentials relaxed some other structures of this formula and put them higher, and DFT didn't calculate them, so one may still be lower."]}, "run_times": {"this_property": ["r²SCAN single point with electric field gradients (12 atoms, 960 k-points): 94 s on 4 vCPUs (Intel Xeon).", "r²SCAN single point with electric field gradients on a coarser k-mesh as a check (12 atoms, 432 k-points): 43 s on 4 vCPUs (Intel Xeon).", "r²SCAN single point (12 atoms, 432 k-points): 31 s on 4 vCPUs (AMD EPYC).", "Together these used 11 vCPU-minutes."]}}